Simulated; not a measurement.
{"formula": "Sr3SeO6", "space_group": "P2_1/c", "property": "refractive index and optical absorption", "method": {"name": "r²SCAN by independent particles, moved to HSE06's gap, without excitons, local fields, phonons or spin–orbit coupling", "program": "dft", "known_error": "In our tests on 54 crystals with direct gaps over 1.2 eV, it missed the refractive index measured below the gap by 3% on average, while Abbe numbers were about a quarter too high, and absorption near the edge was often only half the measured."}, "notes": ["The remaining notes are on the crystal's structure and ground state.", "The crystal lies 26 meV per atom above another structure of this formula, one built by analogy with a form of Sr₃WO₆, in space group Cc.", "The gap in r²SCAN is typically 20 to 30% too narrow, by our tests."], "values": {"refractive_index_at_long_wavelengths": 1.84, "electronic_permittivity": 3.39, "refractive_index_at_589_nm": 1.87, "birefringence_at_long_wavelengths": 0.008, "birefringence_at_589_nm": 0.009, "abbe_number": 49, "onset_of_direct_absorption_at_1_per_μm_eV": 5.14, "onset_above_band_gap_eV": 0.39, "onset_of_direct_absorption_at_10_per_μm_eV": 5.88, "direct_absorption_at_589_nm_per_μm": 0, "efficiency_of_an_ideal_solar_cell_0.5_μm_thick_by_direct_absorption_percent": 0.0}, "structure": {"cell": {"a": 5.78, "b": 5.84, "c": 9.974, "beta": 124.71}, "sites": [["Sr", "2a", 0, 0, 0], ["Sr", "4e", 0.26, 0.0369, 0.7506], ["Se", "2d", 0.5, 0, 0.5], ["O", "4e", 0.2116, 0.0236, 0.2869], ["O", "4e", 0.2881, 0.6816, 0.0368], ["O", "4e", 0.3694, 0.2494, 0.0452]], "relaxed_in": "r²SCAN", "starting_structure": "a calculated one from the Alexandria database"}, "ground_state": {"method": "r²SCAN", "program": "dft", "energy_above_hull_meV_per_atom": 26, "magnetic_order": "none"}, "notes_on_the_results": {"notes": ["Every transition is moved up by 1.27 eV, which makes the least direct gap 4.82 eV, as in HSE06. The band gap in HSE06 is 4.75 eV, and without phonons nothing is absorbed between the two.", "The transition across r²SCAN's least direct gap, at Γ, is forbidden or nearly so: its Kane energy 2|p|²/m is under 0.01 eV. The first transition at that point whose mean Kane energy is 1 eV or more lies 0.76 eV higher.", "Direct absorption that is under 1 per μm, but can still matter in a thick piece, begins at the least direct gap of 4.82 eV.", "The polarisations' onsets lie close together: their spread, from where one reaches 1 per μm to where all do, is 0.03 eV.", "Up to 12 eV, the mean ε₂, smoothed by 0.1 eV, has peaks of 1.8 at 6.2 eV, 5.1 at 9.5 eV and 6.7 at 10.7 eV.", "The onsets share the error of HSE06's gap. In our tests on crystals other than halides to which it gave 4 to 6 eV, HSE06 missed 14 measured band gaps by 0.4 eV on average, nearly always too narrow, and 28 edges of absorption by as much, either way."]}, "run_times": {"this_property": ["HSE06 single point with band energies (20 atoms, 24 k-points, bands at 6 k-points): 25 s on 16 vCPUs (AMD EPYC).", "r²SCAN single point with independent-particle optics (20 atoms, 75 k-points, 172 bands, k·p interpolation between the k-points): 85 s on 4 vCPUs (AMD EPYC).", "r²SCAN single point with independent-particle optics (20 atoms, 75 k-points, 1 k-point for the optics, 65 empty bands): 28 s on 4 vCPUs (AMD EPYC).", "Together these used 14 vCPU-minutes."]}}